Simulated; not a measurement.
{"formula": "CaGaSbO5", "space_group": "C2/c", "property": "Seebeck coefficient against doping and temperature", "of": {"carriers": "holes"}, "method": {"name": "Boltzmann equation at a constant relaxation time, on r²SCAN's bands with spin–orbit coupling", "program": "The DFT code and BoltzTraP2 26.3.1", "known_error": "In our only tests with gaps over 1 eV in r²SCAN, on three oxides and TiCoSb, whose gaps reach 2.2 eV, it fell short of all 14 measured coefficients, typically by a third."}, "notes": ["BoltzTraP2 interpolated the bands from 205 k-points that symmetry leaves distinct, and misses further points near the edges by about 1 meV.", "Each mass is that of one parabolic band with as many holes and the same conductivity or Seebeck coefficient.", "The values without an axis are for grains of all orientations side by side. In so low a symmetry the axes are the conductivity's principal ones, which are found anew at each doping and temperature.", "While one sign of carrier conducts, the coefficient depends on how the relaxation time changes with energy, and not on its length. The second set of values has scattering in proportion to the density of states, which in doped crystals missed measurements by more, nearly always falling short, and sometimes had the wrong sign.", "Doping only moves the Fermi level in the static crystal's bands, which is crude at 10²¹ per cm³. Phonon drag and polarons are left out, and whether the crystal can be so doped or so heated isn't calculated.", "The remaining notes are on the crystal's structure and ground state.", "The gap in r²SCAN is typically 20 to 30% too narrow, by our tests."], "caution": "Some of these results are doubtful; see the notes after them.", "values": {"net_doping_per_cm3": [1e+18, 1e+19, 1e+20, 1e+21], "seebeck_coefficient_microvolt_per_K": {"300 K": [668, 470, 277, 120], "600 K": [760, 562, 365, 175], "900 K": [798, 600, 402, 206]}, "seebeck_coefficient_with_scattering_by_density_of_states_microvolt_per_K": {"300 K": [593, 396, 205, 64], "600 K": [700, 501, 306, 130], "900 K": [755, 557, 360, 171]}, "seebeck_coefficient_by_axis_microvolt_per_K": {"best conducting": {"300 K": [654, 456, 263, 110], "600 K": [751, 553, 357, 173], "900 K": [795, 597, 399, 204]}, "second": {"300 K": [649, 451, 257, 165], "600 K": [804, 606, 406, 200], "900 K": [822, 624, 425, 223]}, "third": {"300 K": [751, 553, 358, 88], "600 K": [724, 526, 328, 135], "900 K": [764, 565, 367, 171]}}, "conductivity_over_relaxation_time_1e18_per_ohm_m_s": {"300 K": [0.0097, 0.096, 0.94, 8.2], "600 K": [0.0077, 0.077, 0.76, 6.9], "900 K": [0.0063, 0.063, 0.62, 5.8]}, "conductivity_over_relaxation_time_by_axis_1e18_per_ohm_m_s": {"best conducting": {"300 K": [0.018, 0.18, 1.7, 14], "600 K": [0.013, 0.13, 1.3, 11], "900 K": [0.01, 0.1, 1.0, 9.3]}, "second": {"300 K": [0.0069, 0.068, 0.66, 6.1], "600 K": [0.006, 0.06, 0.6, 6.2], "900 K": [0.0057, 0.057, 0.57, 5.6]}, "third": {"300 K": [0.0044, 0.044, 0.46, 4.9], "600 K": [0.0043, 0.043, 0.42, 3.4], "900 K": [0.003, 0.03, 0.29, 2.5]}}, "fermi_level_below_the_valence_band_top_eV": {"300 K": [-0.13, -0.07, -0.01, 0.08], "600 K": [-0.33, -0.22, -0.09, 0.04], "900 K": [-0.56, -0.38, -0.2, 0.0]}, "conductivity_mass_in_electron_masses": {"300 K": [2.9, 2.9, 3.0, 3.4], "600 K": [3.7, 3.7, 3.7, 4.1], "900 K": [4.5, 4.5, 4.5, 4.9]}, "seebeck_mass_in_electron_masses": {"300 K": [3.9, 3.9, 3.9, 4.5], "600 K": [3.9, 3.9, 3.9, 3.8], "900 K": [3.5, 3.5, 3.5, 3.4]}, "highest_power_factor_over_relaxation_time_1e10_W_per_m_K2_s": {"300 K": 12, "600 K": 21, "900 K": 24}, "doping_at_that_power_factor_per_cm3": {"300 K": 9e+20, "600 K": 1e+21, "900 K": 1e+21}, "seebeck_coefficient_at_that_power_factor_microvolt_per_K": {"300 K": 124, "600 K": 175, "900 K": 206}, "gap_of_these_bands_eV": 3.25}, "structure": {"cell": {"a": 6.73, "b": 9.093, "c": 7.323, "beta": 114.33}, "sites": [["Ca", "4e", 0, 0.333, 0.25], ["Ga", "4e", 0, 0.6858, 0.25], ["Sb", "4a", 0, 0, 0], ["O", "4e", 0, 0.0781, 0.25], ["O", "8f", 0.1069, 0.2011, 0.6037], ["O", "8f", 0.1917, 0.4472, 0.9219]], "relaxed_in": "r²SCAN", "starting_structure": "a calculated one from the Alexandria database"}, "ground_state": {"method": "r²SCAN", "program": "dft", "energy_above_hull_meV_per_atom": 0, "magnetic_order": "none"}, "notes_on_the_results": {"notes": ["The bands have a gap of 3.25 eV, against a gap of 3.25 eV without spin–orbit coupling.", "Within 0.3 eV of their top, the valence bands have maxima at Γ (one valley).", "The highest power factor is sought among the dopings of 10¹⁷ to 10²¹ per cm³ that give the coefficient the carriers' own sign, and leave the Fermi level within 0.5 eV of the gap. At 600 and 900 K it is still rising at one of those limits."]}, "run_times": {"this_property": ["r²SCAN+SOC single point with band energies, 3 runs (16 atoms, 48 k-points): from 12 s (bands at 60 k-points) to 62 s (bands at 133 k-points) on 16 vCPUs, summing to 98 s.", "BoltzTraP2, band interpolation and Boltzmann transport (16 atoms, 11 bands, 205 irreducible k-points): 4 s on 4 vCPUs (AMD EPYC).", "BoltzTraP2, band interpolation and search for valleys (16 atoms, 11 bands, 205 irreducible k-points): 2 s on 4 vCPUs (AMD EPYC).", "Together these used 27 vCPU-minutes."]}}